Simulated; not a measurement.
{"material": "amorphous Y₀.₇Ca₀.₃O₁.₃₅ on GaN", "family": "amorphous insulators on GaN and silicon carbide", "design": {"channel": "GaN", "host": "Y", "guest": "Ca", "share": 0.3, "nitrogen": 0}, "what": "one periodic stack of partly crystallised Y₀.₇Ca₀.₃O₁.₃₅ and GaN(0001), with two interfaces", "formula": "Ca14Ga120Y32H18N120O71", "method": "Quenched from the melt with the learned potential PET-MAD, and partly relaxed in r²SCAN with the channel's inner planes held. The barriers use this stack's line-up, HSE06 edges for the channel, and dielectric-dependent PBE0 edges for the vibrating glass. The channel is two mirrored halves, whose backs are capped with hydrogen and face each other across a gap.", "check_against_measurements": {"summary": "Barriers for holes were compared with 18 photoemission values from three groups, mostly of simple oxides on GaN. A change of insulator within one group's values was 0.63 eV off, against 1.03 eV for predicting no change, but among the metal oxides alone it was hardly better than predicting no change. Barriers for electrons failed the same check (1.6 eV off, no better than no change), and oxynitrides, the interface's own dipole and the other properties are unchecked.", "properties": {"barrier for holes": {"bar": "missed, with an error in a change of 0.63 eV, where 0.5 was allowed and predicting no change gives 1.03", "least_change_taken_as_resolved": "0.65 eV"}}, "failed": {"barrier for electrons": "an error in a change of 1.63 eV, against a bar of 0.50 and 1.60 for predicting no change"}}, "known_limit": "Against 12 measured cases on GaN and SiC, ten of this method's conduction edges were within about 0.8 eV, as often high as low. MgO's was about 3 eV too low, and that of an oxide of Al and Ti 1.5 eV too high. So a change in the barrier for electrons between insulators was no better than predicting none.", "caveats": ["By our own rule, a cell is partly crystallised if its cations' strongest Bragg peak is over half a perfect crystal's. Glassy ones have 0.15 to 0.4 of it, and some lie between.", "The hybrid's gaps of these glasses can miss those of real films by about 2 eV either way. Silica's is 9.9 eV against a measured 8.9 (Afanas'ev and Stesmans, 2000), and MgO's barriers on GaN are 2.3 eV for holes and 0.1 for electrons, against a measured 1.2 and 2.8 (Supardan and colleagues, 2019)."], "quench_ps": 13.8, "partly_crystallised": true, "strongest_bragg_peak_of_the_cations": 0.541, "barriers_ev": {"electrons": 1.356, "holes": 1.026}, "r2scan_gap_at_one_k_point_ev": 2.047, "largest_force_left_ev_angstrom": 0.271, "structure_from_learned_potential": {"lattice_angstrom": [[9.567, 5.524, 0.0], [-9.567, 5.524, 0.0], [0.0, 0.0, 48.486]], "sites_fractional": [["Ga", 0.9967, 0.4963, 0.5786], ["Ga", 0.1736, 0.8395, 0.5709], ["Ga", 0.9995, 0.9974, 0.5821], ["Ga", 0.1697, 0.3291, 0.5795], ["Ga", 0.3339, 0.6712, 0.5715], ["Ga", 0.3363, 0.1713, 0.5793], ["Ga", 0.506, 0.514, 0.5806], ["Ga", 0.6769, 0.838, 0.5801], ["Ga", 0.485, 0.9804, 0.5783], ["Ga", 0.6617, 0.3287, 0.5805], ["Ga", 0.8378, 0.6612, 0.5778], ["Ga", 0.8361, 0.1695, 0.5826], ["N", 0.1643, 0.6664, 0.5641], ["N", 0.337, 0.0069, 0.5634], ["N", 0.1654, 0.1614, 0.5659], ["N", 0.333, 0.5016, 0.5656], ["N", 0.5078, 0.83, 0.564], ["N", 0.5004, 0.3412, 0.5665], ["N", 0.6757, 0.6722, 0.5654], ["N", 0.839, 0.0054, 0.5667], ["N", 0.6589, 0.1561, 0.5682], ["N", 0.8304, 0.4917, 0.5648], ["N", 0.0026, 0.8338, 0.5652], ["N", 0.0033, 0.3334, 0.566], ["Ga", 0.1645, 0.6647, 0.5232], ["Ga", 0.3359, 0.0034, 0.5236], ["Ga", 0.1659, 0.165, 0.5258], ["Ga", 0.3334, 0.4977, 0.5247], ["Ga", 0.5035, 0.8349, 0.5239], ["Ga", 0.5007, 0.3349, 0.526], ["Ga", 0.6672, 0.6674, 0.5255], ["Ga", 0.8347, 0.0017, 0.5263], ["Ga", 0.6669, 0.166, 0.5267], ["Ga", 0.8323, 0.4983, 0.5251], ["Ga", 0.998, 0.8341, 0.5246], ["Ga", 0.0, 0.3322, 0.5259], ["N", 0.0, 0.5, 0.5119], ["N", 0.1667, 0.8333, 0.5119], ["N", 0.0, 0.0, 0.5119], ["N", 0.1667, 0.3333, 0.5119], ["N", 0.3333, 0.6667, 0.5119], ["N", 0.3333, 0.1667, 0.5119], ["N", 0.5, 0.5, 0.5119], ["N", 0.6667, 0.8333, 0.5119], ["N", 0.5, 0.0, 0.5119], ["N", 0.6667, 0.3333, 0.5119], ["N", 0.8333, 0.6667, 0.5119], ["N", 0.8333, 0.1667, 0.5119], ["Ga", 0.0, 0.5, 0.4715], ["Ga", 0.1667, 0.8333, 0.4715], ["Ga", 0.0, 0.0, 0.4715], ["Ga", 0.1667, 0.3333, 0.4715], ["Ga", 0.3333, 0.6667, 0.4715], ["Ga", 0.3333, 0.1667, 0.4715], ["Ga", 0.5, 0.5, 0.4715], ["Ga", 0.6667, 0.8333, 0.4715], ["Ga", 0.5, 0.0, 0.4715], ["Ga", 0.6667, 0.3333, 0.4715], ["Ga", 0.8333, 0.6667, 0.4715], ["Ga", 0.8333, 0.1667, 0.4715], ["N", 0.1667, 0.6667, 0.4583], ["N", 0.3333, 1.0, 0.4583], ["N", 0.1667, 0.1667, 0.4583], ["N", 0.3333, 0.5, 0.4583], ["N", 0.5, 0.8333, 0.4583], ["N", 0.5, 0.3333, 0.4583], ["N", 0.6667, 0.6667, 0.4583], ["N", 0.8333, 1.0, 0.4583], ["N", 0.6667, 0.1667, 0.4583], ["N", 0.8333, 0.5, 0.4583], ["N", 0.0, 0.8333, 0.4583], ["N", 1.0, 0.3333, 0.4583], ["Ga", 0.1667, 0.6667, 0.418], ["Ga", 0.3333, 1.0, 0.418], ["Ga", 0.1667, 0.1667, 0.418], ["Ga", 0.3333, 0.5, 0.418], ["Ga", 0.5, 0.8333, 0.418], ["Ga", 0.5, 0.3333, 0.418], ["Ga", 0.6667, 0.6667, 0.418], ["Ga", 0.8333, 1.0, 0.418], ["Ga", 0.6667, 0.1667, 0.418], ["Ga", 0.8333, 0.5, 0.418], ["Ga", 0.0, 0.8333, 0.418], ["Ga", 1.0, 0.3333, 0.418], ["N", 0.0, 0.5, 0.4048], ["N", 0.1667, 0.8333, 0.4048], ["N", 0.0, 0.0, 0.4048], ["N", 0.1667, 0.3333, 0.4048], ["N", 0.3333, 0.6667, 0.4048], ["N", 0.3333, 0.1667, 0.4048], ["N", 0.5, 0.5, 0.4048], ["N", 0.6667, 0.8333, 0.4048], ["N", 0.5, 0.0, 0.4048], ["N", 0.6667, 0.3333, 0.4048], ["N", 0.8333, 0.6667, 0.4048], ["N", 0.8333, 0.1667, 0.4048], ["Ga", 0.0, 0.5, 0.3644], ["Ga", 0.1667, 0.8333, 0.3644], ["Ga", 0.0, 0.0, 0.3644], ["Ga", 0.1667, 0.3333, 0.3644], ["Ga", 0.3333, 0.6667, 0.3644], ["Ga", 0.3333, 0.1667, 0.3644], ["Ga", 0.5, 0.5, 0.3644], ["Ga", 0.6667, 0.8333, 0.3644], ["Ga", 0.5, 0.0, 0.3644], ["Ga", 0.6667, 0.3333, 0.3644], ["Ga", 0.8333, 0.6667, 0.3644], ["Ga", 0.8333, 0.1667, 0.3644], ["N", 0.1667, 0.6667, 0.3512], ["N", 0.3333, 1.0, 0.3512], ["N", 0.1667, 0.1667, 0.3512], ["N", 0.3333, 0.5, 0.3512], ["N", 0.5, 0.8333, 0.3512], ["N", 0.5, 0.3333, 0.3512], ["N", 0.6667, 0.6667, 0.3512], ["N", 0.8333, 1.0, 0.3512], ["N", 0.6667, 0.1667, 0.3512], ["N", 0.8333, 0.5, 0.3512], ["N", 0.0, 0.8333, 0.3512], ["N", 1.0, 0.3333, 0.3512], ["H", 0.3333, 1.0, 0.3302], ["H", 0.1667, 0.1667, 0.3302], ["H", 0.3333, 0.5, 0.3302], ["H", 0.5, 0.8333, 0.3302], ["H", 0.6667, 0.6667, 0.3302], ["H", 0.6667, 0.1667, 0.3302], ["H", 0.8333, 0.5, 0.3302], ["H", 0.0, 0.8333, 0.3302], ["H", 1.0, 0.3333, 0.3302], ["Ga", 0.0065, 0.5086, 0.0012], ["Ga", 0.1682, 0.8326, 0.0003], ["Ga", 0.9987, 0.9986, 0.9991], ["Ga", 0.1612, 0.3316, 0.9937], ["Ga", 0.3347, 0.6666, 0.9985], ["Ga", 0.3367, 0.1683, 0.0013], ["Ga", 0.5004, 0.4981, 0.9955], ["Ga", 0.6706, 0.8363, 0.9982], ["Ga", 0.5003, 0.9996, 0.0072], ["Ga", 0.6748, 0.3347, 0.9978], ["Ga", 0.834, 0.667, 0.0066], ["Ga", 0.8311, 0.1582, 0.9999], ["N", 0.174, 0.671, 0.0144], ["N", 0.3336, 1.0, 0.0147], ["N", 0.1668, 0.1687, 0.0117], ["N", 0.3327, 0.4964, 0.0104], ["N", 0.5028, 0.8327, 0.0132], ["N", 0.5071, 0.3375, 0.012], ["N", 0.6643, 0.6652, 0.012], ["N", 0.8336, 0.9957, 0.0141], ["N", 0.6678, 0.1671, 0.0136], ["N", 0.8347, 0.5005, 0.0141], ["N", 0.0017, 0.8334, 0.014], ["N", 0.9978, 0.3331, 0.012], ["Ga", 0.1682, 0.6673, 0.0538], ["Ga", 0.3321, 0.0001, 0.0547], ["Ga", 0.1662, 0.1682, 0.0524], ["Ga", 0.3323, 0.4979, 0.0516], ["Ga", 0.5001, 0.8311, 0.0539], ["Ga", 0.5018, 0.3352, 0.0525], ["Ga", 0.664, 0.6659, 0.0534], ["Ga", 0.8334, 0.9993, 0.0536], ["Ga", 0.6688, 0.1687, 0.0541], ["Ga", 0.8335, 0.4984, 0.0543], ["Ga", 0.0016, 0.8352, 0.0543], ["Ga", 0.001, 0.333, 0.0524], ["N", 0.0, 0.5, 0.0668], ["N", 0.1667, 0.8333, 0.0668], ["N", 0.0, 0.0, 0.0668], ["N", 0.1667, 0.3333, 0.0668], ["N", 0.3333, 0.6667, 0.0668], ["N", 0.3333, 0.1667, 0.0668], ["N", 0.5, 0.5, 0.0668], ["N", 0.6667, 0.8333, 0.0668], ["N", 0.5, 0.0, 0.0668], ["N", 0.6667, 0.3333, 0.0668], ["N", 0.8333, 0.6667, 0.0668], ["N", 0.8333, 0.1667, 0.0668], ["Ga", 0.0, 0.5, 0.1071], ["Ga", 0.1667, 0.8333, 0.1071], ["Ga", 0.0, 0.0, 0.1071], ["Ga", 0.1667, 0.3333, 0.1071], ["Ga", 0.3333, 0.6667, 0.1071], ["Ga", 0.3333, 0.1667, 0.1071], ["Ga", 0.5, 0.5, 0.1071], ["Ga", 0.6667, 0.8333, 0.1071], ["Ga", 0.5, 0.0, 0.1071], ["Ga", 0.6667, 0.3333, 0.1071], ["Ga", 0.8333, 0.6667, 0.1071], ["Ga", 0.8333, 0.1667, 0.1071], ["N", 0.1667, 0.6667, 0.1203], ["N", 0.3333, 1.0, 0.1203], ["N", 0.1667, 0.1667, 0.1203], ["N", 0.3333, 0.5, 0.1203], ["N", 0.5, 0.8333, 0.1203], ["N", 0.5, 0.3333, 0.1203], ["N", 0.6667, 0.6667, 0.1203], ["N", 0.8333, 1.0, 0.1203], ["N", 0.6667, 0.1667, 0.1203], ["N", 0.8333, 0.5, 0.1203], ["N", 0.0, 0.8333, 0.1203], ["N", 1.0, 0.3333, 0.1203], ["Ga", 0.1667, 0.6667, 0.1607], ["Ga", 0.3333, 1.0, 0.1607], ["Ga", 0.1667, 0.1667, 0.1607], ["Ga", 0.3333, 0.5, 0.1607], ["Ga", 0.5, 0.8333, 0.1607], ["Ga", 0.5, 0.3333, 0.1607], ["Ga", 0.6667, 0.6667, 0.1607], ["Ga", 0.8333, 1.0, 0.1607], ["Ga", 0.6667, 0.1667, 0.1607], ["Ga", 0.8333, 0.5, 0.1607], ["Ga", 0.0, 0.8333, 0.1607], ["Ga", 1.0, 0.3333, 0.1607], ["N", 0.0, 0.5, 0.1739], ["N", 0.1667, 0.8333, 0.1739], ["N", 0.0, 0.0, 0.1739], ["N", 0.1667, 0.3333, 0.1739], ["N", 0.3333, 0.6667, 0.1739], ["N", 0.3333, 0.1667, 0.1739], ["N", 0.5, 0.5, 0.1739], ["N", 0.6667, 0.8333, 0.1739], ["N", 0.5, 0.0, 0.1739], ["N", 0.6667, 0.3333, 0.1739], ["N", 0.8333, 0.6667, 0.1739], ["N", 0.8333, 0.1667, 0.1739], ["Ga", 0.0, 0.5, 0.2143], ["Ga", 0.1667, 0.8333, 0.2143], ["Ga", 0.0, 0.0, 0.2143], ["Ga", 0.1667, 0.3333, 0.2143], ["Ga", 0.3333, 0.6667, 0.2143], ["Ga", 0.3333, 0.1667, 0.2143], ["Ga", 0.5, 0.5, 0.2143], ["Ga", 0.6667, 0.8333, 0.2143], ["Ga", 0.5, 0.0, 0.2143], ["Ga", 0.6667, 0.3333, 0.2143], ["Ga", 0.8333, 0.6667, 0.2143], ["Ga", 0.8333, 0.1667, 0.2143], ["N", 0.1667, 0.6667, 0.2275], ["N", 0.3333, 1.0, 0.2275], ["N", 0.1667, 0.1667, 0.2275], ["N", 0.3333, 0.5, 0.2275], ["N", 0.5, 0.8333, 0.2275], ["N", 0.5, 0.3333, 0.2275], ["N", 0.6667, 0.6667, 0.2275], ["N", 0.8333, 1.0, 0.2275], ["N", 0.6667, 0.1667, 0.2275], ["N", 0.8333, 0.5, 0.2275], ["N", 0.0, 0.8333, 0.2275], ["N", 1.0, 0.3333, 0.2275], ["H", 0.3333, 1.0, 0.2485], ["H", 0.1667, 0.1667, 0.2485], ["H", 0.3333, 0.5, 0.2485], ["H", 0.5, 0.8333, 0.2485], ["H", 0.6667, 0.6667, 0.2485], ["H", 0.6667, 0.1667, 0.2485], ["H", 0.8333, 0.5, 0.2485], ["H", 0.0, 0.8333, 0.2485], ["H", 1.0, 0.3333, 0.2485], ["O", 0.4971, 0.0458, 0.7268], ["O", 0.7123, 0.3568, 0.851], ["Y", 0.7761, 0.749, 0.6404], ["O", 0.0424, 0.2034, 0.6673], ["Y", 0.1842, 0.6919, 0.9366], ["O", 0.6538, 0.33, 0.6179], ["O", 0.5892, 0.7692, 0.7284], ["Ca", 0.8817, 0.6098, 0.7539], ["O", 0.8639, 0.2038, 0.6194], ["O", 0.1717, 0.877, 0.7921], ["Y", 0.5127, 0.3057, 0.939], ["O", 0.4299, 0.3645, 0.8376], ["O", 0.0859, 0.0042, 0.8323], ["O", 0.5651, 0.2255, 0.6753], ["Y", 0.2854, 0.8775, 0.7523], ["O", 0.2227, 0.2326, 0.7936], ["O", 0.2456, 0.9805, 0.6672], ["Y", 0.6473, 0.4662, 0.8227], ["O", 0.2152, 0.8813, 0.9081], ["Ca", 0.4718, 0.0696, 0.641], ["Ca", 0.4497, 0.7283, 0.6342], ["O", 0.673, 0.8072, 0.9017], ["O", 0.332, 0.2327, 0.9088], ["Y", 0.9337, 0.4322, 0.8223], ["Y", 0.9721, 0.3173, 0.761], ["O", 0.3507, 0.0265, 0.8536], ["Ca", 0.1414, 0.273, 0.9068], ["O", 0.0191, 0.5422, 0.9645], ["O", 0.3157, 0.7424, 0.7174], ["Y", 0.0625, 0.3768, 0.6409], ["O", 0.399, 0.6814, 0.8401], ["O", 0.1757, 0.8483, 0.9635], ["O", 0.1823, 0.3809, 0.8594], ["O", 0.5332, 0.3001, 0.7921], ["Y", 0.7394, 0.2572, 0.7008], ["O", 0.816, 0.1311, 0.9631], ["O", 0.3501, 0.6881, 0.9611], ["Y", 0.3801, 0.1486, 0.7044], ["O", 0.8631, 0.8192, 0.7582], ["O", 0.6122, 0.0021, 0.8647], ["Y", 0.1717, 0.1328, 0.6436], ["O", 0.3381, 0.2923, 0.6771], ["O", 0.3456, 0.1573, 0.6167], ["O", 0.7501, 0.0641, 0.7014], ["Y", 0.1747, 0.0159, 0.9385], ["O", 0.1053, 0.6458, 0.8402], ["Ca", 0.4639, 0.2555, 0.8723], ["O", 0.0758, 0.7477, 0.7275], ["O", 0.4673, 0.0127, 0.7965], ["Y", 0.3586, 0.6086, 0.7453], ["O", 0.0029, 0.676, 0.6683], ["Y", 0.6289, 0.8014, 0.8566], ["Y", 0.1092, 0.5914, 0.6976], ["Ca", 0.9678, 0.7766, 0.8175], ["O", 0.9883, 0.9771, 0.9621], ["O", 0.8709, 0.2308, 0.8432], ["O", 0.512, 0.4992, 0.9568], ["Y", 0.8404, 0.9876, 0.9318], ["O", 0.9156, 0.3912, 0.6743], ["O", 0.5166, 0.5645, 0.6169], ["Ca", 0.6715, 0.7594, 0.7873], ["O", 0.8913, 0.1914, 0.9095], ["O", 0.7031, 0.3374, 0.9606], ["O", 0.3665, 0.7308, 0.9029], ["Y", 0.9316, 0.3393, 0.9447], ["O", 0.8239, 0.3715, 0.7392], ["O", 0.9909, 0.9706, 0.62], ["O", 0.1383, 0.0624, 0.7141], ["O", 0.6672, 0.8291, 0.9607], ["Y", 0.3132, 0.4575, 0.8199], ["O", 0.6813, 0.8548, 0.618], ["Ca", 0.0342, 0.1788, 0.8303], ["Y", 0.3031, 0.7942, 0.8158], ["Y", 0.4263, 0.9551, 0.8908], ["O", 0.5439, 0.9218, 0.659], ["O", 0.5642, 0.1766, 0.9044], ["O", 0.7143, 0.9274, 0.8168], ["Y", 0.7602, 0.2189, 0.8812], ["O", 0.9773, 0.1408, 0.7429], ["Ca", 0.8001, 0.0428, 0.6529], ["O", 0.3228, 0.1031, 0.7553], ["Ca", 0.0878, 0.0281, 0.7626], ["O", 0.5549, 0.3362, 0.7303], ["Ca", 0.1592, 0.7434, 0.6355], ["O", 0.72, 0.689, 0.8308], ["O", 0.3518, 0.421, 0.7273], ["Y", 0.6009, 0.205, 0.7626], ["O", 0.8648, 0.6592, 0.6148], ["Y", 0.8263, 0.4823, 0.6443], ["O", 0.1247, 0.4477, 0.7277], ["O", 0.3104, 0.7214, 0.7762], ["Ca", 0.1315, 0.9654, 0.8746], ["Ca", 0.542, 0.4852, 0.701], ["O", 0.2246, 0.5995, 0.6582], ["O", 0.0341, 0.0328, 0.9066], ["Y", 0.402, 0.3374, 0.7636], ["Y", 0.522, 0.895, 0.7023], ["O", 0.0174, 0.5223, 0.6159], ["Y", 0.2035, 0.5771, 0.8734], ["O", 0.125, 0.3252, 0.9565], ["O", 0.3672, 0.8616, 0.6081], ["Y", 0.1469, 0.2667, 0.7072], ["O", 0.0672, 0.4966, 0.9088], ["O", 0.461, 0.5473, 0.7821], ["O", 0.0915, 0.4017, 0.8001], ["O", 0.7844, 0.2409, 0.7888], ["Y", 0.3104, 0.0996, 0.8113], ["Y", 0.8196, 0.9315, 0.7228], ["Y", 0.5109, 0.684, 0.9341], ["O", 0.6808, 0.5482, 0.6631], ["O", 0.1936, 0.3181, 0.6167], ["O", 0.8568, 0.8689, 0.6809], ["Y", 0.0515, 0.8611, 0.6921], ["Ca", 0.4923, 0.3751, 0.6391], ["O", 0.8563, 0.5543, 0.7986], ["Y", 0.6667, 0.0861, 0.8208], ["O", 0.3555, 0.1584, 0.9643]]}, "structure_after_r2scan": {"lattice_angstrom": [[9.567, 5.524, 0.0], [-9.567, 5.524, 0.0], [0.0, 0.0, 48.486]], "sites_fractional": [["Ga", 0.9943, 0.4971, 0.5791], ["Ga", 0.1852, 0.8397, 0.5766], ["Ga", 0.9963, 0.9929, 0.5821], ["Ga", 0.1647, 0.3278, 0.5798], ["Ga", 0.3285, 0.6638, 0.5704], ["Ga", 0.3322, 0.1706, 0.5789], ["Ga", 0.5032, 0.5136, 0.5798], ["Ga", 0.6722, 0.8372, 0.5814], ["Ga", 0.4835, 0.9852, 0.5767], ["Ga", 0.6589, 0.3297, 0.5802], ["Ga", 0.8382, 0.6635, 0.5784], ["Ga", 0.8331, 0.1684, 0.5829], ["N", 0.1616, 0.6636, 0.564], ["N", 0.3361, 0.0096, 0.5629], ["N", 0.1609, 0.1607, 0.5661], ["N", 0.3293, 0.4968, 0.5648], ["N", 0.5017, 0.8292, 0.5652], ["N", 0.4975, 0.3408, 0.5662], ["N", 0.6746, 0.6739, 0.5658], ["N", 0.8352, 0.0028, 0.5672], ["N", 0.6586, 0.158, 0.5679], ["N", 0.8282, 0.4928, 0.5651], ["N", 0.0092, 0.833, 0.5668], ["N", 0.9994, 0.3329, 0.5664], ["Ga", 0.1633, 0.6656, 0.5237], ["Ga", 0.3337, 0.0023, 0.5237], ["Ga", 0.1651, 0.1649, 0.526], ["Ga", 0.3327, 0.4965, 0.5244], ["Ga", 0.5033, 0.8348, 0.5242], ["Ga", 0.4999, 0.3344, 0.526], ["Ga", 0.6679, 0.668, 0.5257], ["Ga", 0.8344, 0.0013, 0.5267], ["Ga", 0.667, 0.1665, 0.5264], ["Ga", 0.8322, 0.4988, 0.5253], ["Ga", 0.0009, 0.8343, 0.5259], ["Ga", 0.9998, 0.3327, 0.5262], ["N", 0.0, 0.5, 0.5119], ["N", 0.1667, 0.8333, 0.5119], ["N", 0.0, 0.0, 0.5119], ["N", 0.1667, 0.3333, 0.5119], ["N", 0.3333, 0.6667, 0.5119], ["N", 0.3333, 0.1667, 0.5119], ["N", 0.5, 0.5, 0.5119], ["N", 0.6667, 0.8333, 0.5119], ["N", 0.5, 0.0, 0.5119], ["N", 0.6667, 0.3333, 0.5119], ["N", 0.8333, 0.6667, 0.5119], ["N", 0.8333, 0.1667, 0.5119], ["Ga", 0.0, 0.5, 0.4715], ["Ga", 0.1667, 0.8333, 0.4715], ["Ga", 0.0, 0.0, 0.4715], ["Ga", 0.1667, 0.3333, 0.4715], ["Ga", 0.3333, 0.6667, 0.4715], ["Ga", 0.3333, 0.1667, 0.4715], ["Ga", 0.5, 0.5, 0.4715], ["Ga", 0.6667, 0.8333, 0.4715], ["Ga", 0.5, 0.0, 0.4715], ["Ga", 0.6667, 0.3333, 0.4715], ["Ga", 0.8333, 0.6667, 0.4715], ["Ga", 0.8333, 0.1667, 0.4715], ["N", 0.1667, 0.6667, 0.4583], ["N", 0.3333, 1.0, 0.4583], ["N", 0.1667, 0.1667, 0.4583], ["N", 0.3333, 0.5, 0.4583], ["N", 0.5, 0.8333, 0.4583], ["N", 0.5, 0.3333, 0.4583], ["N", 0.6667, 0.6667, 0.4583], ["N", 0.8333, 1.0, 0.4583], ["N", 0.6667, 0.1667, 0.4583], ["N", 0.8333, 0.5, 0.4583], ["N", 0.0, 0.8333, 0.4583], ["N", 1.0, 0.3333, 0.4583], ["Ga", 0.1667, 0.6667, 0.418], ["Ga", 0.3333, 1.0, 0.418], ["Ga", 0.1667, 0.1667, 0.418], ["Ga", 0.3333, 0.5, 0.418], ["Ga", 0.5, 0.8333, 0.418], ["Ga", 0.5, 0.3333, 0.418], ["Ga", 0.6667, 0.6667, 0.418], ["Ga", 0.8333, 1.0, 0.418], ["Ga", 0.6667, 0.1667, 0.418], ["Ga", 0.8333, 0.5, 0.418], ["Ga", 0.0, 0.8333, 0.418], ["Ga", 1.0, 0.3333, 0.418], ["N", 0.0, 0.5, 0.4048], ["N", 0.1667, 0.8333, 0.4048], ["N", 0.0, 0.0, 0.4048], ["N", 0.1667, 0.3333, 0.4048], ["N", 0.3333, 0.6667, 0.4048], ["N", 0.3333, 0.1667, 0.4048], ["N", 0.5, 0.5, 0.4048], ["N", 0.6667, 0.8333, 0.4048], ["N", 0.5, 0.0, 0.4048], ["N", 0.6667, 0.3333, 0.4048], ["N", 0.8333, 0.6667, 0.4048], ["N", 0.8333, 0.1667, 0.4048], ["Ga", 0.0, 0.5, 0.3644], ["Ga", 0.1667, 0.8333, 0.3644], ["Ga", 0.0, 0.0, 0.3644], ["Ga", 0.1667, 0.3333, 0.3644], ["Ga", 0.3333, 0.6667, 0.3644], ["Ga", 0.3333, 0.1667, 0.3644], ["Ga", 0.5, 0.5, 0.3644], ["Ga", 0.6667, 0.8333, 0.3644], ["Ga", 0.5, 0.0, 0.3644], ["Ga", 0.6667, 0.3333, 0.3644], ["Ga", 0.8333, 0.6667, 0.3644], ["Ga", 0.8333, 0.1667, 0.3644], ["N", 0.1667, 0.6667, 0.3512], ["N", 0.3333, 1.0, 0.3512], ["N", 0.1667, 0.1667, 0.3512], ["N", 0.3333, 0.5, 0.3512], ["N", 0.5, 0.8333, 0.3512], ["N", 0.5, 0.3333, 0.3512], ["N", 0.6667, 0.6667, 0.3512], ["N", 0.8333, 1.0, 0.3512], ["N", 0.6667, 0.1667, 0.3512], ["N", 0.8333, 0.5, 0.3512], ["N", 0.0, 0.8333, 0.3512], ["N", 1.0, 0.3333, 0.3512], ["H", 0.3333, 1.0, 0.3302], ["H", 0.1667, 0.1667, 0.3302], ["H", 0.3333, 0.5, 0.3302], ["H", 0.5, 0.8333, 0.3302], ["H", 0.6667, 0.6667, 0.3302], ["H", 0.6667, 0.1667, 0.3302], ["H", 0.8333, 0.5, 0.3302], ["H", 0.0, 0.8333, 0.3302], ["H", 1.0, 0.3333, 0.3302], ["Ga", 0.0052, 0.5089, 0.001], ["Ga", 0.1678, 0.834, 0.0001], ["Ga", 0.9981, 0.9993, 0.9988], ["Ga", 0.159, 0.3314, 0.994], ["Ga", 0.334, 0.6672, 0.9988], ["Ga", 0.3359, 0.1685, 0.001], ["Ga", 0.4995, 0.4994, 0.996], ["Ga", 0.6703, 0.8373, 0.9982], ["Ga", 0.4999, 0.0004, 0.0068], ["Ga", 0.6733, 0.335, 0.9977], ["Ga", 0.8336, 0.6675, 0.0064], ["Ga", 0.8305, 0.1591, 0.9997], ["N", 0.1729, 0.6716, 0.0142], ["N", 0.3335, 0.0008, 0.0145], ["N", 0.1662, 0.169, 0.0116], ["N", 0.3314, 0.4967, 0.0105], ["N", 0.5026, 0.8335, 0.0132], ["N", 0.5058, 0.3378, 0.012], ["N", 0.6642, 0.6663, 0.0122], ["N", 0.8336, 0.9968, 0.0139], ["N", 0.6674, 0.1678, 0.0135], ["N", 0.8338, 0.5009, 0.014], ["N", 0.001, 0.8343, 0.0138], ["N", 0.997, 0.3338, 0.0121], ["Ga", 0.168, 0.6674, 0.0536], ["Ga", 0.3321, 0.0002, 0.0545], ["Ga", 0.166, 0.1682, 0.0522], ["Ga", 0.332, 0.4979, 0.0516], ["Ga", 0.5001, 0.8314, 0.0538], ["Ga", 0.5016, 0.3351, 0.0524], ["Ga", 0.664, 0.6661, 0.0533], ["Ga", 0.8335, 0.9995, 0.0534], ["Ga", 0.6687, 0.1687, 0.0539], ["Ga", 0.8333, 0.4985, 0.0541], ["Ga", 0.0015, 0.8353, 0.0541], ["Ga", 0.0008, 0.3332, 0.0524], ["N", 0.0, 0.5, 0.0668], ["N", 0.1667, 0.8333, 0.0668], ["N", 0.0, 0.0, 0.0668], ["N", 0.1667, 0.3333, 0.0668], ["N", 0.3333, 0.6667, 0.0668], ["N", 0.3333, 0.1667, 0.0668], ["N", 0.5, 0.5, 0.0668], ["N", 0.6667, 0.8333, 0.0668], ["N", 0.5, 0.0, 0.0668], ["N", 0.6667, 0.3333, 0.0668], ["N", 0.8333, 0.6667, 0.0668], ["N", 0.8333, 0.1667, 0.0668], ["Ga", 0.0, 0.5, 0.1071], ["Ga", 0.1667, 0.8333, 0.1071], ["Ga", 0.0, 0.0, 0.1071], ["Ga", 0.1667, 0.3333, 0.1071], ["Ga", 0.3333, 0.6667, 0.1071], ["Ga", 0.3333, 0.1667, 0.1071], ["Ga", 0.5, 0.5, 0.1071], ["Ga", 0.6667, 0.8333, 0.1071], ["Ga", 0.5, 0.0, 0.1071], ["Ga", 0.6667, 0.3333, 0.1071], ["Ga", 0.8333, 0.6667, 0.1071], ["Ga", 0.8333, 0.1667, 0.1071], ["N", 0.1667, 0.6667, 0.1203], ["N", 0.3333, 1.0, 0.1203], ["N", 0.1667, 0.1667, 0.1203], ["N", 0.3333, 0.5, 0.1203], ["N", 0.5, 0.8333, 0.1203], ["N", 0.5, 0.3333, 0.1203], ["N", 0.6667, 0.6667, 0.1203], ["N", 0.8333, 1.0, 0.1203], ["N", 0.6667, 0.1667, 0.1203], ["N", 0.8333, 0.5, 0.1203], ["N", 0.0, 0.8333, 0.1203], ["N", 1.0, 0.3333, 0.1203], ["Ga", 0.1667, 0.6667, 0.1607], ["Ga", 0.3333, 1.0, 0.1607], ["Ga", 0.1667, 0.1667, 0.1607], ["Ga", 0.3333, 0.5, 0.1607], ["Ga", 0.5, 0.8333, 0.1607], ["Ga", 0.5, 0.3333, 0.1607], ["Ga", 0.6667, 0.6667, 0.1607], ["Ga", 0.8333, 1.0, 0.1607], ["Ga", 0.6667, 0.1667, 0.1607], ["Ga", 0.8333, 0.5, 0.1607], ["Ga", 0.0, 0.8333, 0.1607], ["Ga", 1.0, 0.3333, 0.1607], ["N", 0.0, 0.5, 0.1739], ["N", 0.1667, 0.8333, 0.1739], ["N", 0.0, 0.0, 0.1739], ["N", 0.1667, 0.3333, 0.1739], ["N", 0.3333, 0.6667, 0.1739], ["N", 0.3333, 0.1667, 0.1739], ["N", 0.5, 0.5, 0.1739], ["N", 0.6667, 0.8333, 0.1739], ["N", 0.5, 0.0, 0.1739], ["N", 0.6667, 0.3333, 0.1739], ["N", 0.8333, 0.6667, 0.1739], ["N", 0.8333, 0.1667, 0.1739], ["Ga", 0.0, 0.5, 0.2143], ["Ga", 0.1667, 0.8333, 0.2143], ["Ga", 0.0, 0.0, 0.2143], ["Ga", 0.1667, 0.3333, 0.2143], ["Ga", 0.3333, 0.6667, 0.2143], ["Ga", 0.3333, 0.1667, 0.2143], ["Ga", 0.5, 0.5, 0.2143], ["Ga", 0.6667, 0.8333, 0.2143], ["Ga", 0.5, 0.0, 0.2143], ["Ga", 0.6667, 0.3333, 0.2143], ["Ga", 0.8333, 0.6667, 0.2143], ["Ga", 0.8333, 0.1667, 0.2143], ["N", 0.1667, 0.6667, 0.2275], ["N", 0.3333, 1.0, 0.2275], ["N", 0.1667, 0.1667, 0.2275], ["N", 0.3333, 0.5, 0.2275], ["N", 0.5, 0.8333, 0.2275], ["N", 0.5, 0.3333, 0.2275], ["N", 0.6667, 0.6667, 0.2275], ["N", 0.8333, 1.0, 0.2275], ["N", 0.6667, 0.1667, 0.2275], ["N", 0.8333, 0.5, 0.2275], ["N", 0.0, 0.8333, 0.2275], ["N", 1.0, 0.3333, 0.2275], ["H", 0.3333, 1.0, 0.2485], ["H", 0.1667, 0.1667, 0.2485], ["H", 0.3333, 0.5, 0.2485], ["H", 0.5, 0.8333, 0.2485], ["H", 0.6667, 0.6667, 0.2485], ["H", 0.6667, 0.1667, 0.2485], ["H", 0.8333, 0.5, 0.2485], ["H", 0.0, 0.8333, 0.2485], ["H", 1.0, 0.3333, 0.2485], ["O", 0.4369, 0.0176, 0.7273], ["O", 0.7086, 0.3731, 0.853], ["Y", 0.7691, 0.7523, 0.6417], ["O", 0.0235, 0.1961, 0.6683], ["Y", 0.1816, 0.6931, 0.9369], ["O", 0.6392, 0.3273, 0.6173], ["O", 0.5619, 0.775, 0.7314], ["Ca", 0.8504, 0.6017, 0.7553], ["O", 0.8494, 0.1981, 0.6199], ["O", 0.1458, 0.8646, 0.7947], ["Y", 0.5092, 0.3112, 0.939], ["O", 0.4065, 0.3385, 0.8339], ["O", 0.0604, 0.0041, 0.8326], ["O", 0.5473, 0.2162, 0.6739], ["Y", 0.2423, 0.8597, 0.7531], ["O", 0.2004, 0.2385, 0.7933], ["O", 0.2213, 0.9757, 0.6669], ["Y", 0.6352, 0.4671, 0.8229], ["O", 0.2014, 0.8763, 0.9081], ["Ca", 0.4457, 0.0603, 0.6403], ["Ca", 0.4272, 0.7138, 0.6346], ["O", 0.668, 0.8091, 0.9016], ["O", 0.3282, 0.2513, 0.9105], ["Y", 0.9365, 0.4613, 0.8265], ["Y", 0.9538, 0.3197, 0.7604], ["O", 0.3189, 0.0162, 0.8552], ["Ca", 0.1308, 0.2715, 0.9056], ["O", 0.0143, 0.5423, 0.9644], ["O", 0.2775, 0.7286, 0.7186], ["Y", 0.0442, 0.3729, 0.6424], ["O", 0.3891, 0.6801, 0.8399], ["O", 0.175, 0.8517, 0.9634], ["O", 0.1712, 0.3776, 0.859], ["O", 0.5565, 0.3342, 0.7871], ["Y", 0.7153, 0.2653, 0.7031], ["O", 0.8133, 0.1325, 0.9629], ["O", 0.348, 0.6897, 0.9614], ["Y", 0.3609, 0.1404, 0.7017], ["O", 0.8403, 0.8292, 0.763], ["O", 0.5971, 0.0051, 0.8634], ["Y", 0.1543, 0.1322, 0.6431], ["O", 0.3224, 0.2899, 0.6761], ["O", 0.3301, 0.1563, 0.6165], ["O", 0.711, 0.0621, 0.7036], ["Y", 0.1717, 0.0189, 0.9378], ["O", 0.107, 0.6504, 0.8455], ["Ca", 0.4361, 0.2496, 0.8726], ["O", 0.0403, 0.7465, 0.7296], ["O", 0.4486, 0.0178, 0.8012], ["Y", 0.3331, 0.6009, 0.7455], ["O", 0.974, 0.6717, 0.6705], ["Y", 0.6148, 0.8048, 0.8567], ["Y", 0.0625, 0.5714, 0.702], ["Ca", 0.922, 0.7979, 0.8105], ["O", 0.9871, 0.9803, 0.9616], ["O", 0.8539, 0.2425, 0.8412], ["O", 0.5119, 0.5035, 0.9575], ["Y", 0.836, 0.9886, 0.9313], ["O", 0.8864, 0.3785, 0.674], ["O", 0.4976, 0.5612, 0.6157], ["Ca", 0.6294, 0.7597, 0.7871], ["O", 0.8776, 0.1895, 0.9084], ["O", 0.6986, 0.338, 0.9605], ["O", 0.3672, 0.7366, 0.9036], ["Y", 0.9283, 0.3398, 0.9441], ["O", 0.8625, 0.4261, 0.7331], ["O", 0.9791, 0.9648, 0.6201], ["O", 0.1379, 0.0649, 0.7161], ["O", 0.6667, 0.8308, 0.9608], ["Y", 0.2942, 0.45, 0.8191], ["O", 0.6662, 0.8505, 0.6194], ["Ca", 0.0124, 0.1797, 0.8303], ["Y", 0.2856, 0.7967, 0.8173], ["Y", 0.4111, 0.955, 0.8901], ["O", 0.5089, 0.9064, 0.6589], ["O", 0.5466, 0.1754, 0.9036], ["O", 0.7157, 0.934, 0.8182], ["Y", 0.7433, 0.2195, 0.8805], ["O", 0.9633, 0.144, 0.7411], ["Ca", 0.7733, 0.0441, 0.6549], ["O", 0.3066, 0.1004, 0.7636], ["Ca", 0.0715, 0.0406, 0.7622], ["O", 0.5423, 0.3142, 0.7276], ["Ca", 0.1396, 0.7355, 0.6395], ["O", 0.6836, 0.6816, 0.8297], ["O", 0.346, 0.4184, 0.7275], ["Y", 0.5434, 0.1637, 0.7637], ["O", 0.8502, 0.6567, 0.6157], ["Y", 0.807, 0.4775, 0.6442], ["O", 0.1172, 0.4397, 0.7283], ["O", 0.2989, 0.726, 0.7771], ["Ca", 0.0924, 0.9254, 0.8734], ["Ca", 0.5235, 0.4715, 0.6997], ["O", 0.1984, 0.5874, 0.661], ["O", 0.0289, 0.029, 0.9056], ["Y", 0.3905, 0.3372, 0.7644], ["Y", 0.4836, 0.8835, 0.7028], ["O", 0.0044, 0.5202, 0.6166], ["Y", 0.2095, 0.5789, 0.8745], ["O", 0.1179, 0.323, 0.9571], ["O", 0.3265, 0.8577, 0.6069], ["Y", 0.1364, 0.267, 0.7075], ["O", 0.074, 0.4943, 0.9099], ["O", 0.4348, 0.5425, 0.7819], ["O", 0.0658, 0.4068, 0.8003], ["O", 0.7425, 0.1886, 0.778], ["Y", 0.2777, 0.0935, 0.8131], ["Y", 0.7893, 0.9374, 0.725], ["Y", 0.5087, 0.6867, 0.9344], ["O", 0.6618, 0.5456, 0.6626], ["O", 0.1781, 0.3184, 0.6173], ["O", 0.8346, 0.8711, 0.6836], ["Y", 0.0283, 0.8609, 0.6936], ["Ca", 0.4758, 0.3733, 0.6378], ["O", 0.851, 0.5655, 0.801], ["Y", 0.6628, 0.0899, 0.8188], ["O", 0.354, 0.1585, 0.964]]}, "definitions": "The barrier for holes is the channel's valence edge less the insulator's, and that for electrons is the insulator's conduction edge less the channel's. By our own rule, the glass's valence edge passes over one filled level for every 20 anions, which in oxides usually puts it 0.2 to 0.7 eV under the highest, and with nitrogen can put it further. Its conduction edge passes over up to as many empty levels that are spread over fewer than ten atoms.", "run_times": ["r²SCAN and HSE06 on the channel's crystal (4 atoms): 11 s on 16 vCPUs (Intel Xeon).", "melt, quench and vibrations of the glass with PET-MAD, 6 runs (101 atoms): 851 to 2,012 s each on 4 vCPUs (AMD EPYC, Intel Xeon).", "r²SCAN relaxation of the glass in the DFT code, 6 runs (101 atoms): 153 to 250 s each on 16 vCPUs (AMD EPYC, Intel Xeon).", "levels of the glass in the DFT code, once with HSE06 and twice with dielectric-dependent PBE0, 6 runs (101 atoms): 224 to 438 s each on 16 vCPUs (AMD EPYC, Intel Xeon).", "melt and quench of the insulator on the channel with PET-MAD, 10 runs (285 atoms): 1,092 to 7,835 s each on 16 vCPUs (AMD EPYC, Intel Xeon).", "r²SCAN relaxation of the stack in the DFT code, 10 runs (375 atoms): 367 to 908 s each on 16 vCPUs (AMD EPYC, Intel Xeon)."]}